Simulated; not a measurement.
{"formula": "BiFeO3", "space_group": "C2/c", "property": "orbital make-up of the electronic states", "method": {"name": "r²SCAN+U (U = 2.5 eV on Fe), with Löwdin's projections of the states", "program": "our DFT code", "known_error": "In our tests on eleven compounds of Cr to Ni, VASP's U, which acts on other orbitals than our DFT code's, gave the d states 1 to 9 points more of the valence edge, in one made the lowest empty state another band's, and moved the d states' centre up by up to 0.4 eV and the anion's p down by up to 0.6 in the five where those were compared, while another choice of orbitals often changes a share by 10 to 60% of itself."}, "notes": ["Our DFT code projects the states on free atoms' orbitals, made orthogonal by Löwdin's method, and our own script averages over energy, so counts and shares are approximate.", "A shell's centre is the mean energy of the middle 80% of its filled states, over all its element's atoms, and its marks are the means around their 10% and 90% points. Its count includes its share of the bonds, so a formally empty shell has one too.", "What a shell has below the lowest energy that is counted, as in the 2s bands of N, O and F, is left out, so its count can be short.", "Energies are from the valence-band top, and states are counted down to −12 eV, or −17 for Bi 6s. A shell may have gaps between its marks, so its centre is a mean and needn't be a level. Weight in a distant band can pull a mark far out, and the centre too.", "The U lowers the filled states of the shell that it acts on and raises the empty ones, so these figures depend on its size.", "The shares of the highest filled and the lowest empty state are means over any states that are degenerate with them. Those within 0.3 eV can differ, since a flatter band nearby can outweigh that state.", "The rest of the states lies in shells that aren't named, such as most elements' outer s, or in no orbital, as between the atoms. Most metals' empty p shells aren't projected on, so their neighbours' counts and shares take in part of that weight.", "These states are calculated without spin–orbit coupling, which would split Bi 6p.", "The remaining notes are on the crystal's structure and ground state.", "In our tests on oxides, the gap in r²SCAN with a U missed measured ones by 0.5 eV on average, and was about as often too wide as too narrow.", "With spin–orbit coupling a gap in r²SCAN+U is usually too narrow, so it needn't be nearer the real one than the gap without.", "r²SCAN+U can choose the wrong magnetic order, or give one to a crystal that really has none."], "values": {"filled_shells": {"Bi 6s": {"electrons_per_atom": 1.8, "centre_eV": -8.31, "lower_mark_eV": -9.8, "upper_mark_eV": -1.0}, "Bi 6p": {"electrons_per_atom": 1.3, "centre_eV": -3.51, "lower_mark_eV": -5.7, "upper_mark_eV": -1.4}, "Fe 3d": {"electrons_per_atom": 5.7, "centre_eV": -5.57, "lower_mark_eV": -6.7, "upper_mark_eV": -1.6}, "O 2p": {"electrons_per_atom": 5.1, "centre_eV": -2.61, "lower_mark_eV": -5.7, "upper_mark_eV": -0.6}}, "shares_within_0.3_eV_of_the_valence_band_top_percent": {"O 2p": 78, "Fe 3d": 11, "Bi 6s": 7, "Bi 6p": 2, "the rest": 2}, "shares_within_0.3_eV_of_the_conduction_band_bottom_percent": {"Fe 3d": 88, "O 2p": 6, "Bi 6p": 4, "the rest": 1}, "shares_of_the_highest_filled_state_percent": {"O 2p": 79, "Fe 3d": 10, "Bi 6s": 6, "Bi 6p": 3, "the rest": 2}, "shares_of_the_lowest_empty_state_percent": {"Fe 3d": 77, "Bi 6p": 15, "O 2p": 4, "Bi 6s": 1, "the rest": 4}}, "structure": {"cell": {"a": 9.579, "b": 5.626, "c": 9.733, "beta": 108.57}, "sites": [["Bi", "8f", 0.1338, 0.1976, 0.6324], ["Fe", "4c", 0.25, 0.25, 0], ["Fe", "4e", 0, 0.2482, 0.25], ["O", "8f", 0.0857, 0.1904, 0.0866], ["O", "8f", 0.1457, 0.0303, 0.8408], ["O", "8f", 0.154, 0.4668, 0.3671]], "relaxed_in": "r²SCAN+U (U = 2.5 eV on Fe)", "starting_structure": "a calculated one from the Alexandria database"}, "ground_state": {"method": "r²SCAN+U", "program": "our DFT code", "energy_above_hull_meV_per_atom": 14, "magnetic_order": "ferrimagnetic"}, "notes_on_the_results": {"notes": ["The remaining notes are on the crystal's structure and ground state.", "Another structure of this formula, a measured one (COD 2102909) in space group R3c, lies 11 meV per atom below the crystal.", "Its opposed Fe moments are equal, as in an antiferromagnet, and it counts as ferrimagnetic only because no symmetry relates their sites."]}, "run_times": {"this_property": ["Our DFT code, r²SCAN+U single point with density of states (20 atoms, 108 k-points, 864-point k-mesh for the density of states, spin-polarised): 87 s on 16 vCPUs (AMD EPYC)."]}}